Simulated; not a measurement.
{"formula": "Zr6CoRh", "space_group": "I4/mmm", "property": "optical response and colour of a metal", "method": {"name": "r²SCAN", "program": "dft", "known_error": "In our tests on 21 metals, its reflectance near 633 nm missed the measured one by 4 percentage points in the median, but by 19 to 28 in copper, TiN and AuAl₂, and in an earlier test by 38 in VN."}, "notes": ["The spectrum is that of independent particles, without local fields or spin–orbit coupling. The free electrons' damping isn't calculated, but taken as 0.1 eV. The transitions between bands are smeared by 0.1 eV, and their lifetimes, which would smooth peaks and dips, are left out.", "A reflectance is a flat surface's at normal incidence, and the colour is that of its mirror reflection in daylight. They and ε are means over polarisations. The film is free-standing and has that mean ε, and the sunlight is AM1.5G. The sphere is far smaller than the wavelength, and a value for a range is a mean over photon energy.", "These are the figures of the magnetic order that is given, and can change much with that order. The plasma energy and colour can be far off if the moments are false.", "The lowest plasmon is taken as the first energy at which ε₁ rises through zero with an ε₂ under 2, or under 5 if that zero is sharp. The strongest peak of energy loss can lie far higher. Over 8 eV ε₁ often grazes zero, so the plasmon can be many eV wide, and another zero could have counted. Its energy hasn't been tested against measurement.", "The remaining notes are on the crystal's structure and ground state.", "r²SCAN puts the magnetic metals Cr, Fe and Co too low in energy beside many of their compounds, so one that has been made can seem unstable, most of all where that element is among its competing phases.", "r²SCAN can give a metal moments that are too large, or that the real one lacks, and can choose the wrong order."], "caution": "The crystal's structure or ground state is in some doubt; see the notes after the results.", "values": {"unscreened_plasma_energy_of_free_electrons_eV": 3.64, "least_unscreened_plasma_energy_over_polarisations_eV": 3.16, "polarisation_of_plasmon_and_onset": "across c", "lowest_plasmon_eV": 17.0, "interband_onset_eV": null, "reflectance_percent": {"450 nm": 53, "550 nm": 58, "633 nm": 62, "650 nm": 62}, "permittivity_at_633_nm": {"ε1": -6.0, "ε2": 25}, "interband_ε2": {"0.5 eV": 96, "0.75 eV": 74, "1 eV": 42, "1.25 eV": 33, "1.5 eV": 33, "2 eV": 24, "3 eV": 15, "5 eV": 10}, "plasmonic_quality_−ε1/ε2_at_633_nm": 0.24, "colour_CIELAB": {"L*": 81, "a*": 1, "b*": 5, "C*": 5}, "sunlight_absorbed_by_an_opaque_piece_percent": 37, "daylight_through_a_10_nm_film_percent": 21, "width_of_hyperbolic_range_eV": 0.0, "absorption_of_a_small_sphere_in_water_um2_per_um3": {"400 to 700 nm": 14, "700 to 1350 nm": 4.2}, "mean_interband_ε2_from_800_to_2500_nm": 52}, "structure": {"cell": {"a": 4.622, "c": 15.019}, "sites": [["Zr", "4e", 0, 0, 0.2488], ["Zr", "8g", 0, 0.5, 0.1079], ["Co", "2a", 0, 0, 0], ["Rh", "2b", 0, 0, 0.5]], "relaxed_in": "r²SCAN", "starting_structure": "a calculated one from the Alexandria database"}, "ground_state": {"method": "r²SCAN", "program": "dft", "energy_above_hull_meV_per_atom": 29, "magnetic_order": "ferromagnetic", "kind_of_order_is_decided_in_this_method": false}, "notes_on_the_results": {"notes": ["The free electrons' plasma energy is 3.64 eV (3.9 across c and 3.2 along c). The plasmon is given for light polarised across c, where the crystal conducts best. With the transitions between bands, the lowest plasmon lies at 17.00 eV, where that polarisation's ε₁ rises through zero and ε₂, with the free electrons' part, is 0.61.", "For light polarised across c, the ε₂ of the transitions between bands is already over 1 at 0.3 eV, the lowest energy that is looked at, so no onset is given. A clear window, in which it stays under 1 just above the plasmon, is looked for only where the plasmon lies under 5 eV.", "At 633 nm, depending on the polarisation, it reflects 63% across c and 59% along c, a contrast of 4 points.", "The absorption of a small sphere of it in water has no strong, clear peak between 0.5 and 5 eV, but rises to 53 μm² per μm³ by 5 eV. The sphere's plasmon needs ε₁ near −3.5 and a small ε₂.", "The remaining notes are on the crystal's structure and ground state.", "The magnetic order is undecided, since the lowest states are too close to rank with confidence."]}, "run_times": {"this_property": ["r²SCAN single point with independent-particle optics (8 atoms, 576 k-points, 142 bands, k·p interpolation between the k-points, spin-polarised): 3.5 min on 4 vCPUs (AMD EPYC)."]}}